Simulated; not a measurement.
{"formula": "Sr2B5O9(OH)·H2O", "space_group": "P1", "property": "Pockels effect", "method": {"name": "r²SCAN perturbation theory for χ⁽²⁾, the Raman tensors, the Born charges and the vibrations at Γ, in a clamped cell at 0 K and at low optical frequency", "program": "The DFT code, with our own scripts for combining those by Veithen, Gonze and Ghosez's formula", "known_error": "The error of these figures isn't known, since our tests against measurement counted no such run."}, "notes": ["The groups that contain hydrogen are held in one orientation here. In a real crystal such groups often turn or are disordered, which can average their share of the effect away.", "The remaining notes are on the crystal's structure and ground state.", "The gap in r²SCAN is typically 20 to 30% too narrow, by our tests."], "caution": "Some of these results are doubtful; see the notes after them.", "values": {"largest_r_pm_per_V": null, "largest_n3r_pm_per_V": null, "largest_n3r_over_the_permittivity_along_the_field_pm_per_V": null}, "structure": {"cell": {"a": 6.495, "b": 6.512, "c": 11.329, "alpha": 88.33, "beta": 86.12, "gamma": 61.37}, "sites": [["Sr", "1a", 0, 0, 0], ["Sr", "1a", 0.0033, 0.813, 0.4759], ["Sr", "1a", 0.4132, 0.9532, 0.6879], ["Sr", "1a", 0.4126, 0.4544, 0.1946], ["H", "1a", 0.925, 0.6468, 0.7259], ["H", "1a", 0.9633, 0.2597, 0.2273], ["H", "1a", 0.8685, 0.2076, 0.7617], ["H", "1a", 0.8976, 0.7481, 0.2353], ["H", "1a", 0.9232, 0.9395, 0.7349], ["H", "1a", 0.9198, 1.0316, 0.233], ["B", "1a", 0.3119, 0.3432, 0.9563], ["B", "1a", 0.353, 0.1617, 0.4163], ["B", "1a", 0.4028, 0.4138, 0.7477], ["B", "1a", 0.4158, 0.9181, 0.2393], ["B", "1a", 0.4949, 0.6029, 0.9089], ["B", "1a", 0.493, 0.4109, 0.5218], ["B", "1a", 0.5301, 0.9153, 0.0144], ["B", "1a", 0.5754, 0.7247, 0.4329], ["B", "1a", 0.8715, 0.5236, 0.9949], ["B", "1a", 0.9055, 0.3313, 0.4746], ["O", "1a", 0.0163, 0.7919, 0.2487], ["O", "1a", 0.0963, 0.3571, 0.0148], ["O", "1a", 0.1381, 0.1691, 0.4789], ["O", "1a", 0.3097, 0.3139, 0.8276], ["O", "1a", 0.3185, 0.5623, 0.9772], ["O", "1a", 0.3363, 0.1367, 0.2852], ["O", "1a", 0.3727, 0.372, 0.4266], ["O", "1a", 0.3987, 0.3584, 0.6333], ["O", "1a", 0.4004, 0.881, 0.1228], ["O", "1a", 0.4413, 0.8475, 0.9156], ["O", "1a", 0.441, 0.6571, 0.5192], ["O", "1a", 0.497, 0.5499, 0.7811], ["O", "1a", 0.5033, 0.7252, 0.3109], ["O", "1a", 0.5109, 0.1457, 0.0079], ["O", "1a", 0.5511, 0.9525, 0.4603], ["O", "1a", 0.7306, 0.4449, 0.9512], ["O", "1a", 0.7499, 0.2541, 0.5118], ["O", "1a", 0.7867, 0.7529, 0.0234], ["O", "1a", 0.8305, 0.5535, 0.4344], ["O", "1a", 0.8507, 0.2111, 0.2076], ["O", "1a", 0.8512, 0.7934, 0.6846], ["O", "1a", 0.9887, 0.0471, 0.7706]], "relaxed_in": "r²SCAN", "starting_structure": "a measured one from the Crystallography Open Database"}, "ground_state": {"method": "r²SCAN", "program": "dft", "energy_above_hull_meV_per_atom": 0, "magnetic_order": "none"}, "notes_on_the_results": {"notes": ["This run failed a check, so its figures are only in these notes, as calculated, and aren't given as values. Most of the result comes from the ions, and a proton lies in a short hydrogen bond. Harmonic vibrations describe such a bond poorly, since they leave out the proton's zero-point motion and tunnelling.", "The electrons' response keeps r²SCAN's own gap, which is about 5.8 eV on its k-mesh, though a mesh can miss the band edges. The cell is clamped, as above its acoustic resonances, so the part that a piezoelectric strain adds is left out.", "r in pm/V, with its electrons' and its ions' parts in brackets, and x along a and y in the plane of a and b: r₃₁ = +0.81 (+0.41, +0.40), r₅₃ = +0.81 (+0.40, +0.41), r₆₁ = +0.66 (+0.33, +0.33), r₂₂ = −0.64 (−0.39, −0.25), r₂₃ = −0.63 (−0.28, −0.35), r₄₂ = −0.47 (−0.29, −0.18), and the other independent entries are smaller.", "The largest coefficient for any polarisation of the light and direction of the field is 1.39 pm/V, for light polarised at θ = 37° from z and φ = 22° from x, and a field at θ = 38° from z and φ = 7° from x. The clamped permittivity along that field is 8.31.", "Of that coefficient, taken as positive, the electrons give +0.54 pm/V and the ions +0.85. The ions' largest parts come from the vibrations at 100 cm⁻¹ (+0.25 pm/V, with its kinetic energy 57% on Sr and 36% on O) and 93 cm⁻¹ (+0.24 pm/V, with 59% on O and 33% on Sr). An assumed error of 0.06 eV/Å² in the force constants could change the largest r by about 0.16 pm/V.", "The electrons' refractive index n at low frequency is 1.610 for light polarised at θ = 37° from z and φ = 166° from x; 1.618 at θ = 54° from z and φ = −29° from x; 1.642 at θ = 82° from z and φ = 66° from x (x lies along a, and z is normal to a and b). A field E changes the refractive index n by −n³rE/2.", "The product n³r reaches 5.93 pm/V, for about the same light and field as r.", "The ratio of n³r to the clamped permittivity along the field reaches 0.72 pm/V, for light polarised at θ = 38° from z and φ = 25° from x, and a field at θ = 46° from z and φ = 0° from x. There n is 1.624, the clamped permittivity is 8.13, and r is 1.37 pm/V, of which the electrons give +0.49 pm/V and the ions +0.88. The ions' largest parts come from the vibrations at 93 cm⁻¹ (+0.25 pm/V, with its kinetic energy 59% on O and 33% on Sr) and 100 cm⁻¹ (+0.24 pm/V, with 57% on Sr and 36% on O). An assumed error of 0.06 eV/Å² in the force constants could change the r in the largest n³r over the permittivity by about 0.17 pm/V.", "A proton lies in a short hydrogen bond, which harmonic vibrations describe poorly, so the ions' part is rough."]}, "run_times": {"this_property": ["r²SCAN DFPT Raman tensors and χ⁽²⁾ with their ground state (42 atoms, 18 k-points, further k-points of its own for the field's response): 3.5 min on 16 vCPUs (Intel Xeon).", "r²SCAN DFPT Γ-point phonons, permittivity and Born charges with their ground state (42 atoms, 24 k-points, further k-points of its own for the field's response): 2.0 min on 16 vCPUs (AMD EPYC).", "Together these used 89 vCPU-minutes."]}}